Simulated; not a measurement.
{"formula": "Sr2Ni", "space_group": "C2/m", "property": "magnetic ground state among collinear orders", "method": {"name": "r²SCAN+rVV10", "program": "dft", "known_error": "On metals of V to Ni other than oxides and halides in our tests, it told rightly whether a magnet has a net moment or is an antiferromagnet in 82 of 96, made strong magnets' net moments 14% too large on average, and gave moments to 13 of 22 that have no magnetic order. Its competing phases and elements may have used any of our builds. Put on one zero, their energies agreed within 0.13 meV per atom in nine of ten, but about one magnetic run in fifty ended in another state."}, "notes": ["The moments are spins alone, and a site's is that within a sphere whose radius is about 0.4 of its atom's shortest bond.", "Plain r²SCAN's moments in the antiferromagnetic metals that we tested were about right where the measured ones are large, but 1 to 2 μB too high where those are about 2 μB or less. Plain r²SCAN also gives moments, small or large, to many metals that have no magnetic order."], "caution": "Some of these results are doubtful; see the notes after them.", "structure": {"cell": {"a": 15.787, "b": 4.163, "c": 6.798, "beta": 100.64}, "sites": [["Sr", "4i", 0.0915, 0, 0.2872], ["Sr", "4i", 0.3384, 0, 0.2039], ["Ni", "4i", 0.259, 0, 0.5705]], "relaxed_in": "r²SCAN+rVV10", "starting_structure": "a calculated one from the Alexandria database"}, "values": {"magnetic_order": "antiferromagnetic", "kind_of_order_is_decided_in_this_method": false, "net_moment_μB_per_formula_unit": 0.0, "site_moments_μB": {"Ni": [0.37, -0.37]}, "list_of_orders": [{"order": "the ground state's order (spins opposed in all of the Ni–Ni pairs at 6.29 Å, none at 6.33 Å and none at 7.83 Å)", "energy_meV_per_magnetic_atom": -3.5}, {"order": "spins opposed in all of the Ni–Ni pairs at 6.29 Å, none at 6.33 Å and all at 7.83 Å", "energy_meV_per_magnetic_atom": -1.3}, {"order": "parallel spins", "energy_meV_per_magnetic_atom": 0}, {"order": "spins opposed in none of the Ni–Ni pairs at 6.29 Å, none at 6.33 Å and all at 7.83 Å", "energy_meV_per_magnetic_atom": 3.3}]}, "ground_state": {"method": "r²SCAN+rVV10", "program": "dft", "energy_above_hull_meV_per_atom": 34}, "notes_on_the_results": {"notes": ["By their coarse meshes of k-points, the list's energies can be several meV off.", "The magnetic order is undecided, since the lowest states are too close to rank with confidence. The values are for one of them. Spins are parallel out to 4.16 Å, and opposed in all of the Ni–Ni pairs at 6.26 Å and in none at 6.32 Å. The spins form (001) layers 0.9 to 5.7 Å apart, two up and two down. DFT often gives a metal weak moments that the real one lacks, so this one's may not be real.", "This is the lowest state found from 14 collinear starts. The list's distances and energies, per Ni, are from rougher runs with fewer k-points, on the structure relaxed from parallel spins. With the two compared states relaxed and with the full k-points, this state lies 1.5 meV per Ni below parallel spins. The list leaves out the state without moments, which lies at +18.0."]}}